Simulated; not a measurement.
{"material": "amorphous Sb₄₄Se₅₆", "nominal_atomic_percent": {"Sb": 44.0, "Se": 56.0}, "how_its_cells_were_made": "A learned potential (a NEP) cooled 6 melts of about 100 atoms (starting temperature 1200 K) at 0.7 K/ps, under 0.3 GPa, and another, PET-MAD, annealed them. VASP, in r²SCAN+rVV10 without spin, then relaxed each glass's atoms and volume at 0 K. The melts were cooled under a load, which was chosen to bring six trial glasses near their measured densities. So fast a quench leaves more disorder than a real glass has, and the composition may really crystallise or unmix.", "cell": "Number 5 of 6. One cell's values scatter about the glass's.", "atoms_in_the_cell": {"Sb": 44, "Se": 56}, "structure": {"method": "A learned potential's quench, last relaxed in r²SCAN+rVV10 by our DFT code.", "cubic_cell_side_angstrom": 14.553, "positions_angstrom": {"Sb": [[7.08, 9.75, 13.74], [5.9, 5.51, 10.64], [5.88, 2.56, 14.04], [8.7, 9.29, 5.62], [8.73, 3.71, 5.61], [2.95, 1.03, 3.34], [1.25, 5.89, 7.73], [4.38, 12.89, 8.35], [13.48, 1.5, 5.14], [7.47, 13.84, 4.6], [11.78, 0.02, 9.27], [1.78, 2.34, 12.14], [0.01, 12.06, 3.58], [10.28, 6.38, 2.9], [0.5, 2.2, 8.22], [12.69, 3.91, 3.69], [14.04, 2.85, 1.29], [8.05, 0.41, 11.25], [13.06, 10.12, 0.89], [5.36, 5.55, 6.81], [5.06, 1.89, 6.37], [0.06, 9.1, 6.54], [0.6, 12.78, 8.81], [11.3, 1.48, 12.96], [1.91, 6.03, 11.35], [7.95, 5.74, 14.27], [12.32, 10.84, 6.97], [3.96, 13.65, 12.48], [9.11, 6.64, 8.08], [13.52, 10.12, 12.6], [0.18, 13.67, 13.45], [3.91, 5.15, 1.95], [10.18, 2.56, 3.21], [4.55, 9.72, 11.17], [2.67, 8.2, 0.09], [9.4, 11.49, 2.21], [6.39, 8.63, 4.0], [9.29, 12.32, 11.37], [9.06, 0.65, 6.66], [4.87, 12.35, 4.03], [11.93, 7.69, 10.26], [2.12, 8.8, 3.32], [4.55, 9.41, 6.24], [11.98, 6.09, 13.76]], "Se": [[2.3, 11.18, 4.65], [13.68, 4.14, 13.61], [3.99, 7.25, 12.5], [4.95, 7.4, 1.33], [11.07, 0.43, 4.51], [8.68, 7.67, 1.34], [12.5, 6.83, 1.62], [10.59, 8.97, 8.44], [1.21, 3.32, 6.06], [0.03, 7.84, 13.23], [6.33, 1.75, 4.13], [4.6, 10.6, 13.66], [9.44, 11.67, 4.87], [5.51, 12.4, 10.68], [4.18, 13.75, 1.97], [5.76, 7.85, 7.94], [6.61, 0.63, 7.98], [3.29, 14.53, 5.72], [11.53, 13.41, 12.09], [1.55, 6.11, 1.27], [0.83, 11.31, 1.14], [10.64, 5.21, 6.49], [9.93, 1.77, 10.02], [2.51, 11.03, 8.42], [8.11, 12.15, 13.7], [13.24, 11.11, 9.43], [13.97, 12.99, 6.46], [1.85, 12.2, 11.97], [7.09, 5.69, 4.81], [12.46, 2.22, 7.66], [14.24, 0.86, 11.46], [0.54, 0.11, 2.95], [13.5, 6.83, 7.0], [2.01, 0.81, 14.27], [7.12, 4.44, 8.49], [11.1, 9.23, 12.23], [3.65, 4.51, 9.9], [10.03, 5.91, 10.43], [3.68, 1.11, 10.82], [10.12, 4.37, 0.01], [14.14, 8.93, 3.96], [11.84, 12.32, 1.67], [6.9, 4.02, 1.41], [7.11, 3.57, 11.96], [3.71, 3.98, 14.1], [6.22, 10.75, 2.44], [0.04, 4.37, 9.59], [7.1, 9.12, 11.21], [10.04, 13.14, 7.94], [10.75, 8.61, 4.15], [6.14, 11.45, 7.13], [12.37, 0.89, 0.75], [2.89, 7.13, 5.15], [8.48, 13.94, 2.24], [1.58, 7.84, 9.59], [8.83, 0.98, 13.68]]}}, "density": {"method": "The volume that VASP's r²SCAN+rVV10 gave after the learned potential's quench.", "known_error": "It was about 4% under the measured density in 32 chalcogenide glasses and films.", "g_per_cm3": 5.27}, "thermal_conductivity": {"method": "Calculated by the harmonic theory of Allen and Feldman, in r²SCAN+rVV10 without spin, by our plane-wave PAW DFT code. That relaxed the cell's atoms again at its volume, to 0.003 eV/Å, and found its force constants by perturbation theory, at 300 eV and Γ. They were interpolated to 4×4×4 wavevectors, with the long-ranged forces of the Born charges. A mode's diffusivity sums its couplings to the others by the heat flux, and we gave that sum's delta function a Gaussian's standard deviation of 0.32 meV, which is four spacings of the lower half of the modes. The modes have Bose–Einstein statistics, and the structure is frozen at every temperature. Anharmonicity, the long free paths of sound waves, any electrons' heat and a film's interfaces are left out.", "known_error": "It usually reads low, and it failed its check on changes. For about 35 chalcogenide glasses and films at room temperature, it gave a median of about 0.75 of the measured value, and 0.6 to 1.15 for eight in ten. Most bulk selenides read about 0.7, as did Ge₂Sb₂Te₅, the best-measured film, while one laboratory's films and two Te-rich glasses mostly read high. It followed the changes among bulk Ge–Ga–Se glasses, but among like tellurides it did worse than assuming none. Other temperatures are unchecked, and many such glasses soften or crystallise below 600 K.", "at_300_k_w_per_m_k": 0.166, "along_x_y_and_z_at_300_k_w_per_m_k": [0.176, 0.163, 0.159], "by_temperature_w_per_m_k": {"100 K": 0.148, "150 K": 0.158, "200 K": 0.162, "250 K": 0.164, "300 K": 0.166, "400 K": 0.167, "500 K": 0.168, "600 K": 0.168}}, "dielectric_response": {"method": "Perturbation theory in r²SCAN+rVV10 by our DFT code, on one shifted k-point, with the ions' part from the harmonic modes at Γ. One soft mode can dominate that part in a cell.", "known_error": "These weren't checked against measurements, and defect levels in a quenched cell's gap can inflate them. In 99 chalcogenide cells the electronic constant was a median 6% above that of a method in VASP, and the static one 9%. In this cell, the program warned that the k-points may be too few for this response.", "electronic_dielectric_constant": 11.6, "static_dielectric_constant": 27.3, "mean_born_charges_e": {"Sb": 2.73, "Se": -2.14}}, "run_times": ["r²SCAN+rVV10 relaxation, perturbation theory with a field and Allen–Feldman sums in our DFT code (100 atoms): 1,375 s on 16 vCPUs (AMD EPYC)."]}